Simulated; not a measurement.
{"formula": "Rh", "space_group": "Fm-3m", "property": "sound speeds, the Debye temperature, and rough estimates of the thermal conductivity", "method": {"name": "Christoffel's equation for sound, starting from the crystal as relaxed in OFR2", "program": "VASP 6.6.1", "run_in": "OFR2", "by_quantity": ["Debye temperature, longitudinal speed of sound, transverse speed of sound: OFR2, from the elastic constants"], "in_general": "The elastic constants, from strained cells in the ground state's own method, give the speeds and the Debye temperature. Cahill's model gives the conductivity of a glass, and Slack's formula a rough one for the crystal, with no scattering calculated and the anharmonicity guessed from Poisson's ratio. In our test on 51 measured crystals, with r²SCAN's elastic constants, Slack's was typically off by a factor of 2.6, either way. The ground state's own program gives the stresses. Our own scripts fit the elastic constants to them, and apply the published formulas."}, "values": {"longitudinal_sound_speed_of_a_polycrystal_in_km/s": 6.4, "shear_sound_speed_of_a_polycrystal_in_km/s": 3.65, "Debye_mean_of_the_sound_speeds_in_km/s": 4.04, "highest_sound_speed_in_any_direction_in_km/s": 6.68, "lowest_sound_speed_in_any_direction_in_km/s": 3.17, "acoustic_impedance_of_a_polycrystal_in_MRayl": 80.6, "Debye_temperature_from_the_elastic_constants_in_K": 504, "least_lattice_thermal_conductivity_at_300_K_by_Cahill's_model_in_W/(m_K)": 1.13, "lattice_thermal_conductivity_at_300_K_by_Slack's_formula_in_W/(m_K)": null}, "structure": {"cell": {"a": 3.786}, "sites": [["Rh", "4a", 0, 0, 0]], "relaxed_in": "OFR2", "starting_structure": "a measured one from the Crystallography Open Database"}, "notes_on_the_results": {"notes": ["Sound, from the elastic constants by VASP's OFR2: in a polycrystal 6.40 km/s lengthwise and 3.65 in shear, from a bulk modulus of 292 GPa, a shear modulus of 168 GPa and a density of 12.60 g/cm³. Its acoustic impedance is 80.6 MRayl.", "The three waves' speeds in km/s are 6.05, 4.01 and 4.01 along a. Over all directions they range from 3.17 to 6.68.", "Debye temperature: 504 K, from a mean speed of 4.04 km/s, which is over the single crystal's directions and weights the slowest waves most.", "Cahill's model gives 1.13 W/(m K) at 300 K for the conductivity that its lattice would have as a glass, which is roughly the least that it could have.", "In OFR2 it is a metal, whose electrons carry and scatter heat, so Slack's estimate is left out."]}, "run_times": {"this_calculation": ["The learned potential PET-OMat, finite-difference Hessian to precondition DFT's relaxation, 2 runs (1 atom): 2 s each on 4 vCPUs (AMD EPYC).", "VASP, OFR2 relaxation in a fixed cell for the elastic constants, 2 runs (1 atom, 30×30×30 k-mesh, 1 step): 1.9 to 3.2 min each on 16 vCPUs.", "Together these used 81 vCPU-minutes."]}}